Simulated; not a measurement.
{"formula": "Nb2MoCo", "space_group": "P4/mmm", "property": "orbital make-up of the electronic states", "method": {"name": "r²SCAN, with Löwdin's projections of the states", "program": "our DFT code", "known_error": "In our tests on 61 crystals, our DFT code and VASP agreed within 0.05 eV on a centre and 1 point on a share nine times in ten, but another choice of orbitals often changes a share by 10 to 60% of itself, and typically moves a centre by 0.1 eV, or by 0.3 for an early metal's d and 0.7 for a metal's p."}, "notes": ["Our DFT code projects the states on free atoms' orbitals, made orthogonal by Löwdin's method, and our own script averages over energy, so counts and shares are approximate.", "A shell's centre is the mean energy of the middle 80% of its filled states, over all its element's atoms, and its marks are the means around their 10% and 90% points. Its count includes its share of the bonds, so a formally empty shell has one too.", "Energies are from the Fermi level, and states are counted down to −12 eV, or −17 for Nb 4d and Mo 4d. A shell may have gaps between its marks, so its centre is a mean and needn't be a level. Weight in a distant band can pull a mark far out, and the centre too.", "Densities of states are of both spins, and are converged to about 5%, except beside narrow peaks and in dips. Those at the Fermi level are averaged over about 0.1 eV, so beside a steep edge they take in its tail.", "The rest of the states lies in shells that aren't named, such as most elements' outer s, or in no orbital, as between the atoms. Most metals' empty p shells aren't projected on, so their neighbours' counts and shares take in part of that weight.", "The remaining notes are on the crystal's structure and ground state.", "r²SCAN puts the magnetic metals Cr, Fe and Co too low in energy beside many of their compounds, so one that has been made can seem unstable, most of all where that element is among its competing phases.", "r²SCAN can give a metal moments that are too large, or that the real one lacks, and can choose the wrong order."], "values": {"filled_shells": {"Nb 4d": {"electrons_per_atom": 4.2, "centre_eV": -2.4, "lower_mark_eV": -4.2, "upper_mark_eV": -0.7}, "Mo 4d": {"electrons_per_atom": 5.3, "centre_eV": -2.29, "lower_mark_eV": -4.1, "upper_mark_eV": -0.8}, "Co 3d": {"electrons_per_atom": 7.7, "centre_eV": -2.49, "lower_mark_eV": -4.0, "upper_mark_eV": -1.1}}, "states_at_the_fermi_level_per_eV_per_atom": 0.58, "mean_states_per_eV_per_atom_in_ranges_from_the_fermi_level": {"−1.5 to 0 eV": 1.1, "−0.3 to 0 eV": 0.61, "0 to 0.3 eV": 0.52, "0 to 1.5 eV": 0.77}, "shares_at_the_fermi_level_percent": {"Nb 4d": 55, "Mo 4d": 16, "Co 3d": 12, "the rest": 17}, "states_at_the_fermi_level_per_eV_per_atom_of_its_element": {"Nb 4d": 0.64, "Mo 4d": 0.36, "Co 3d": 0.28}}, "structure": {"cell": {"a": 4.443, "c": 3.182}, "sites": [["Nb", "2e", 0, 0.5, 0.5], ["Mo", "1a", 0, 0, 0], ["Co", "1c", 0.5, 0.5, 0]], "relaxed_in": "r²SCAN", "starting_structure": "a calculated one from the Alexandria database"}, "ground_state": {"method": "r²SCAN", "program": "our DFT code", "energy_above_hull_meV_per_atom": 29, "magnetic_order": "ferromagnetic"}, "notes_on_the_results": {"notes": ["Within 1.5 eV of the Fermi level the density of states, per eV and atom and averaged over about 0.1 eV, is highest (1.84) at −1.35 eV. Within 1.5 eV of the Fermi level it is lowest (0.43) at +0.40 eV."]}, "run_times": {"this_property": ["Our DFT code, r²SCAN single point with density of states (4 atoms, 704 k-points, 4,725-point k-mesh for the density of states, spin-polarised): 67 s on 4 vCPUs (Intel Xeon)."]}}